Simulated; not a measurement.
{"formula": "Ag2MgSnS4", "space_group": "I-4", "property": "vacancy", "of": {"defect": "Mg vacancy", "charge": 0}, "method": {"name": "r²SCAN supercell, relaxed in a fixed cell", "program": "dft", "known_error": "In 25 pure metals the vacancy's energy was 0.3 eV from the measured one on average and up to 1.1 eV off, and five vacancies other than O's in compounds with a gap were 0.2 to 1.1 eV too low; no alloy or metallic compound was checked, and of magnetic compounds only two oxides, whose O vacancies were 0.3 and 0.9 eV too high."}, "notes": ["It is in a supercell of 64 atoms that repeats every 11.7 Å.", "In the compound the chemical potential of Mg is at most its element's, and wherever it is lower, the vacancy costs less by as much.", "Only the neutral defect was calculated, though in a crystal with a gap a charged one may cost less.", "The values leave out spin–orbit coupling.", "The remaining notes are on the crystal's structure and ground state.", "r²SCAN puts Cu's and Ag's filled d levels too high, so such a compound's gap is typically 0.6 to 1.1 eV too narrow, and can close."], "caution": "Some of these results are doubtful; see the notes after them.", "structure": {"cell": {"a": 5.84, "c": 11.214}, "sites": [["Ag", "2a", 0, 0, 0], ["Ag", "2c", 0, 0.5, 0.25], ["Mg", "2b", 0, 0, 0.5], ["Sn", "2d", 0, 0.5, 0.75], ["S", "8g", 0.2306, 0.254, 0.6254]], "relaxed_in": "r²SCAN", "starting_structure": "a calculated one from the Alexandria database"}, "values": {"formation_energy_with_its_atom_put_in_its_element_eV": 5.08, "element_as": "hcp Mg (space group P6_3/mmc)", "change_of_net_moment_muB": 0.0}, "ground_state": {"method": "r²SCAN", "program": "dft", "energy_above_hull_meV_per_atom": 5, "magnetic_order": "none"}, "notes_on_the_results": {"notes": ["With no atom moved, it would take 5.51 eV in a run without spin, and perhaps far less with spin.", "Relaxing moves the nearest atoms: 4 S by 0.16 to 0.62 Å inwards. The distances that shorten by 0.4 Å or more, to under 3.6 Å, are 1 S–S from 4.01 to 2.08 Å, 2 Ag–Ag from 4.05 to 3.58 Å and 2 S–S from 3.99 to 3.52 Å.", "The crystal's gap in r²SCAN is 1.26 eV, and the vacancy leaves no level deep in it, and no free electrons or holes.", "A learned potential (PET-OMat) gave DFT its first guess. It also pushed the atoms around this vacancy to look for other minima, and the lowest that it reached in that way led DFT to the form that counts. Such a search can miss a still lower one. Two further starting structures for DFT had a new bond between two of the vacancy's anions. Those gave no clearly lower form. Also relaxed: the same site from its first guess, 0.11 eV higher (its largest move is S's 0.17 Å); the same site from a starting structure with bonded anions, 0.76 eV higher (its largest move is S's 1.29 Å and its shortest new contact is S–S at 2.08 Å)."]}, "run_times": {"this_property": ["The learned potential PET-OMat, relaxations of a supercell with a vacancy (63 atoms, 1 defect position): 55 s on 16 vCPUs (AMD EPYC).", "r²SCAN relaxation in a fixed cell, 6 runs (9 k-points): from 27 s (63 atoms, 5 steps) to 64 s (63 atoms, 10 steps) on 16 vCPUs (AMD EPYC), summing to 4.7 min.", "r²SCAN single point, 13 runs (63 atoms): from 18 s (9 k-points) to 94 s (9 k-points, spin-polarised) on 16 vCPUs (AMD EPYC), summing to 11 min.", "r²SCAN single point, 2 runs (8 atoms): 10 s (72 k-points) and 10 s (128 k-points) on 4 vCPUs (AMD EPYC).", "Together these used 4.4 vCPU-hours.", "Its runs, timed or not, include those on the perfect crystal, but not any shared ones behind its element's energy."]}}